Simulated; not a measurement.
{"material": "amorphous Sm₀.₉Zr₀.₁O₁.₅₅ on 4H-SiC", "family": "amorphous insulators on GaN and silicon carbide", "design": {"channel": "4H-SiC", "host": "Sm", "guest": "Zr", "share": 0.1, "nitrogen": 0}, "what": "one periodic stack of partly crystallised Sm₀.₉Zr₀.₁O₁.₅₅ and 4H-SiC(0001), with two interfaces", "formula": "Sm32Zr3C120H24O66Si120", "method": "Quenched from the melt with the learned potential PET-MAD, and partly relaxed in r²SCAN (our DFT code) with the channel's inner planes held. The barriers use this stack's line-up, HSE06 edges for the channel, and dielectric-dependent PBE0 edges for the vibrating glass. The channel is two mirrored halves, whose backs are capped with hydrogen and face each other across a gap.", "check_against_measurements": {"summary": "Barriers for holes were compared with 18 photoemission values from three groups, mostly of simple oxides on GaN. A change of insulator within one group's values was 0.63 eV off, against 1.03 eV for predicting no change, but among the metal oxides alone it was hardly better than predicting no change. Barriers for electrons failed the same check (1.6 eV off, no better than no change), and oxynitrides, the interface's own dipole and the other properties are unchecked.", "properties": {"barrier for holes": {"bar": "missed, with an error in a change of 0.63 eV, where 0.5 was allowed and predicting no change gives 1.03", "least_change_taken_as_resolved": "0.65 eV"}}, "failed": {"barrier for electrons": "an error in a change of 1.63 eV, against a bar of 0.50 and 1.60 for predicting no change"}}, "known_limit": "Against 12 measured cases on GaN and SiC, ten of this method's conduction edges were within about 0.8 eV, as often high as low. MgO's was about 3 eV too low, and that of an oxide of Al and Ti 1.5 eV too high. So a change in the barrier for electrons between insulators was no better than predicting none. Where our DFT code holds a lanthanide's 4f shell in the core, it uses pslibrary's PAW files with an added f projector. That projector was set by agreement with VASP, so a repeat in VASP isn't wholly independent.", "caveats": ["The learned potential treated Sm as Y. DFT has Sm with its 4f shell in the core, so the edges leave out any 4f levels.", "By our own rule, a cell is partly crystallised if its cations' strongest Bragg peak is over half a perfect crystal's. Glassy ones have 0.15 to 0.4 of it, and some lie between.", "The hybrid's gaps of these glasses can miss those of real films by about 2 eV either way. Silica's is 9.9 eV against a measured 8.9 (Afanas'ev and Stesmans, 2000), and MgO's barriers on GaN are 2.3 eV for holes and 0.1 for electrons, against a measured 1.2 and 2.8 (Supardan and colleagues, 2019)."], "caution": "Some of these results are doubtful; see the notes after them.", "quench_ps": 13.8, "partly_crystallised": true, "strongest_bragg_peak_of_the_cations": 0.644, "barriers_ev": {"electrons": -0.225, "holes": 2.36}, "r2scan_gap_at_one_k_point_ev": 1.937, "largest_force_left_ev_angstrom": 0.214, "structure_from_learned_potential": {"lattice_angstrom": [[9.228, 5.328, 0.0], [-9.228, 5.328, 0.0], [0.0, 0.0, 45.318]], "sites_fractional": [["Si", 0.996, 0.5004, 0.6047], ["Si", 0.1664, 0.8333, 0.6064], ["Si", 0.9975, 0.0003, 0.6065], ["Si", 0.1646, 0.3345, 0.6054], ["Si", 0.3317, 0.6655, 0.604], ["Si", 0.3366, 0.1687, 0.6055], ["Si", 0.499, 0.5005, 0.6046], ["Si", 0.6638, 0.8339, 0.6029], ["Si", 0.5035, 0.0012, 0.6052], ["Si", 0.6677, 0.3379, 0.6048], ["Si", 0.8295, 0.6661, 0.606], ["Si", 0.8331, 0.1723, 0.6034], ["C", 0.1648, 0.6676, 0.5915], ["C", 0.3332, 0.9996, 0.5921], ["C", 0.1661, 0.1661, 0.5923], ["C", 0.3324, 0.4991, 0.5908], ["C", 0.4976, 0.8333, 0.5901], ["C", 0.5002, 0.3349, 0.5909], ["C", 0.6655, 0.6669, 0.5907], ["C", 0.8335, 0.0028, 0.5911], ["C", 0.6658, 0.1699, 0.5907], ["C", 0.8323, 0.5028, 0.5906], ["C", 0.9991, 0.8337, 0.5927], ["C", 0.0005, 0.3365, 0.5905], ["Si", 0.1662, 0.6671, 0.5495], ["Si", 0.333, 0.9996, 0.5498], ["Si", 0.1664, 0.1663, 0.5499], ["Si", 0.3331, 0.4996, 0.5492], ["Si", 0.4993, 0.8334, 0.5489], ["Si", 0.5, 0.3335, 0.5492], ["Si", 0.6665, 0.6662, 0.5491], ["Si", 0.8339, 0.0007, 0.5492], ["Si", 0.6662, 0.1673, 0.5491], ["Si", 0.8331, 0.5006, 0.5492], ["Si", 1.0, 0.8334, 0.55], ["Si", 0.0003, 0.3341, 0.549], ["C", 0.1667, 0.5, 0.5354], ["C", 0.3333, 0.8333, 0.5354], ["C", 0.1667, 1.0, 0.5354], ["C", 0.3333, 0.3333, 0.5354], ["C", 0.5, 0.6667, 0.5354], ["C", 0.5, 0.1667, 0.5354], ["C", 0.6667, 0.5, 0.5354], ["C", 0.8333, 0.8333, 0.5354], ["C", 0.6667, 1.0, 0.5354], ["C", 0.8333, 0.3333, 0.5354], ["C", 0.0, 0.6667, 0.5354], ["C", 0.0, 0.1667, 0.5354], ["Si", 0.1667, 0.5, 0.4936], ["Si", 0.3333, 0.8333, 0.4936], ["Si", 0.1667, 1.0, 0.4936], ["Si", 0.3333, 0.3333, 0.4936], ["Si", 0.5, 0.6667, 0.4936], ["Si", 0.5, 0.1667, 0.4936], ["Si", 0.6667, 0.5, 0.4936], ["Si", 0.8333, 0.8333, 0.4936], ["Si", 0.6667, 1.0, 0.4936], ["Si", 0.8333, 0.3333, 0.4936], ["Si", 0.0, 0.6667, 0.4936], ["Si", 0.0, 0.1667, 0.4936], ["C", 0.1667, 0.6667, 0.4797], ["C", 0.3333, 0.0, 0.4797], ["C", 0.1667, 0.1667, 0.4797], ["C", 0.3333, 0.5, 0.4797], ["C", 0.5, 0.8333, 0.4797], ["C", 0.5, 0.3333, 0.4797], ["C", 0.6667, 0.6667, 0.4797], ["C", 0.8333, 0.0, 0.4797], ["C", 0.6667, 0.1667, 0.4797], ["C", 0.8333, 0.5, 0.4797], ["C", 0.0, 0.8333, 0.4797], ["C", 0.0, 0.3333, 0.4797], ["Si", 0.1667, 0.6667, 0.438], ["Si", 0.3333, 0.0, 0.438], ["Si", 0.1667, 0.1667, 0.438], ["Si", 0.3333, 0.5, 0.438], ["Si", 0.5, 0.8333, 0.438], ["Si", 0.5, 0.3333, 0.438], ["Si", 0.6667, 0.6667, 0.438], ["Si", 0.8333, 0.0, 0.438], ["Si", 0.6667, 0.1667, 0.438], ["Si", 0.8333, 0.5, 0.438], ["Si", 0.0, 0.8333, 0.438], ["Si", 0.0, 0.3333, 0.438], ["C", 1.0, 0.5, 0.4243], ["C", 0.1667, 0.8333, 0.4243], ["C", 0.0, 0.0, 0.4243], ["C", 0.1667, 0.3333, 0.4243], ["C", 0.3333, 0.6667, 0.4243], ["C", 0.3333, 0.1667, 0.4243], ["C", 0.5, 0.5, 0.4243], ["C", 0.6667, 0.8333, 0.4243], ["C", 0.5, 1.0, 0.4243], ["C", 0.6667, 0.3333, 0.4243], ["C", 0.8333, 0.6667, 0.4243], ["C", 0.8333, 0.1667, 0.4243], ["Si", 1.0, 0.5, 0.3825], ["Si", 0.1667, 0.8333, 0.3825], ["Si", 0.0, 0.0, 0.3825], ["Si", 0.1667, 0.3333, 0.3825], ["Si", 0.3333, 0.6667, 0.3825], ["Si", 0.3333, 0.1667, 0.3825], ["Si", 0.5, 0.5, 0.3825], ["Si", 0.6667, 0.8333, 0.3825], ["Si", 0.5, 1.0, 0.3825], ["Si", 0.6667, 0.3333, 0.3825], ["Si", 0.8333, 0.6667, 0.3825], ["Si", 0.8333, 0.1667, 0.3825], ["C", 0.1667, 0.6667, 0.3685], ["C", 0.3333, 0.0, 0.3685], ["C", 0.1667, 0.1667, 0.3685], ["C", 0.3333, 0.5, 0.3685], ["C", 0.5, 0.8333, 0.3685], ["C", 0.5, 0.3333, 0.3685], ["C", 0.6667, 0.6667, 0.3685], ["C", 0.8333, 0.0, 0.3685], ["C", 0.6667, 0.1667, 0.3685], ["C", 0.8333, 0.5, 0.3685], ["C", 0.0, 0.8333, 0.3685], ["C", 0.0, 0.3333, 0.3685], ["H", 0.1667, 0.6667, 0.3449], ["H", 0.3333, 0.0, 0.3449], ["H", 0.1667, 0.1667, 0.3449], ["H", 0.3333, 0.5, 0.3449], ["H", 0.5, 0.8333, 0.3449], ["H", 0.5, 0.3333, 0.3449], ["H", 0.6667, 0.6667, 0.3449], ["H", 0.8333, 0.0, 0.3449], ["H", 0.6667, 0.1667, 0.3449], ["H", 0.8333, 0.5, 0.3449], ["H", 0.0, 0.8333, 0.3449], ["H", 0.0, 0.3333, 0.3449], ["Si", 0.0028, 0.5031, 0.9986], ["Si", 0.1707, 0.8348, 0.9986], ["Si", 0.0012, 0.0024, 0.9997], ["Si", 0.1607, 0.3319, 0.9998], ["Si", 0.3352, 0.6633, 0.9989], ["Si", 0.337, 0.1764, 0.0002], ["Si", 0.5085, 0.5073, 0.0006], ["Si", 0.6674, 0.8387, 0.9997], ["Si", 0.5008, 0.0005, 0.0014], ["Si", 0.6714, 0.339, 0.0008], ["Si", 0.8349, 0.6702, 0.9999], ["Si", 0.8302, 0.1696, 0.0003], ["C", 0.1703, 0.6688, 0.0128], ["C", 0.3338, 0.0044, 0.0131], ["C", 0.1668, 0.1686, 0.014], ["C", 0.3338, 0.4977, 0.0131], ["C", 0.4987, 0.8325, 0.0141], ["C", 0.5041, 0.3384, 0.0141], ["C", 0.6711, 0.6734, 0.0143], ["C", 0.8352, 0.0038, 0.0136], ["C", 0.6652, 0.1687, 0.0146], ["C", 0.8373, 0.505, 0.0139], ["C", 0.0037, 0.8358, 0.0128], ["C", 0.9983, 0.3356, 0.0139], ["Si", 0.1673, 0.6671, 0.0549], ["Si", 0.333, 0.0006, 0.0553], ["Si", 0.1665, 0.167, 0.0555], ["Si", 0.3332, 0.4996, 0.0552], ["Si", 0.4995, 0.8327, 0.0555], ["Si", 0.5006, 0.3341, 0.0557], ["Si", 0.6675, 0.6679, 0.0556], ["Si", 0.8338, 0.0006, 0.0553], ["Si", 0.6665, 0.167, 0.0559], ["Si", 0.8343, 0.501, 0.0554], ["Si", 0.0007, 0.8336, 0.0551], ["Si", 0.9997, 0.3339, 0.0554], ["C", 0.1667, 0.5, 0.0693], ["C", 0.3333, 0.8333, 0.0693], ["C", 0.1667, 1.0, 0.0693], ["C", 0.3333, 0.3333, 0.0693], ["C", 0.5, 0.6667, 0.0693], ["C", 0.5, 0.1667, 0.0693], ["C", 0.6667, 0.5, 0.0693], ["C", 0.8333, 0.8333, 0.0693], ["C", 0.6667, 1.0, 0.0693], ["C", 0.8333, 0.3333, 0.0693], ["C", 0.0, 0.6667, 0.0693], ["C", 0.0, 0.1667, 0.0693], ["Si", 0.1667, 0.5, 0.1111], ["Si", 0.3333, 0.8333, 0.1111], ["Si", 0.1667, 1.0, 0.1111], ["Si", 0.3333, 0.3333, 0.1111], ["Si", 0.5, 0.6667, 0.1111], ["Si", 0.5, 0.1667, 0.1111], ["Si", 0.6667, 0.5, 0.1111], ["Si", 0.8333, 0.8333, 0.1111], ["Si", 0.6667, 1.0, 0.1111], ["Si", 0.8333, 0.3333, 0.1111], ["Si", 0.0, 0.6667, 0.1111], ["Si", 0.0, 0.1667, 0.1111], ["C", 0.1667, 0.6667, 0.125], ["C", 0.3333, 0.0, 0.125], ["C", 0.1667, 0.1667, 0.125], ["C", 0.3333, 0.5, 0.125], ["C", 0.5, 0.8333, 0.125], ["C", 0.5, 0.3333, 0.125], ["C", 0.6667, 0.6667, 0.125], ["C", 0.8333, 0.0, 0.125], ["C", 0.6667, 0.1667, 0.125], ["C", 0.8333, 0.5, 0.125], ["C", 0.0, 0.8333, 0.125], ["C", 0.0, 0.3333, 0.125], ["Si", 0.1667, 0.6667, 0.1667], ["Si", 0.3333, 0.0, 0.1667], ["Si", 0.1667, 0.1667, 0.1667], ["Si", 0.3333, 0.5, 0.1667], ["Si", 0.5, 0.8333, 0.1667], ["Si", 0.5, 0.3333, 0.1667], ["Si", 0.6667, 0.6667, 0.1667], ["Si", 0.8333, 0.0, 0.1667], ["Si", 0.6667, 0.1667, 0.1667], ["Si", 0.8333, 0.5, 0.1667], ["Si", 0.0, 0.8333, 0.1667], ["Si", 0.0, 0.3333, 0.1667], ["C", 1.0, 0.5, 0.1804], ["C", 0.1667, 0.8333, 0.1804], ["C", 0.0, 0.0, 0.1804], ["C", 0.1667, 0.3333, 0.1804], ["C", 0.3333, 0.6667, 0.1804], ["C", 0.3333, 0.1667, 0.1804], ["C", 0.5, 0.5, 0.1804], ["C", 0.6667, 0.8333, 0.1804], ["C", 0.5, 1.0, 0.1804], ["C", 0.6667, 0.3333, 0.1804], ["C", 0.8333, 0.6667, 0.1804], ["C", 0.8333, 0.1667, 0.1804], ["Si", 1.0, 0.5, 0.2222], ["Si", 0.1667, 0.8333, 0.2222], ["Si", 0.0, 0.0, 0.2222], ["Si", 0.1667, 0.3333, 0.2222], ["Si", 0.3333, 0.6667, 0.2222], ["Si", 0.3333, 0.1667, 0.2222], ["Si", 0.5, 0.5, 0.2222], ["Si", 0.6667, 0.8333, 0.2222], ["Si", 0.5, 1.0, 0.2222], ["Si", 0.6667, 0.3333, 0.2222], ["Si", 0.8333, 0.6667, 0.2222], ["Si", 0.8333, 0.1667, 0.2222], ["C", 0.1667, 0.6667, 0.2362], ["C", 0.3333, 0.0, 0.2362], ["C", 0.1667, 0.1667, 0.2362], ["C", 0.3333, 0.5, 0.2362], ["C", 0.5, 0.8333, 0.2362], ["C", 0.5, 0.3333, 0.2362], ["C", 0.6667, 0.6667, 0.2362], ["C", 0.8333, 0.0, 0.2362], ["C", 0.6667, 0.1667, 0.2362], ["C", 0.8333, 0.5, 0.2362], ["C", 0.0, 0.8333, 0.2362], ["C", 0.0, 0.3333, 0.2362], ["H", 0.1667, 0.6667, 0.2598], ["H", 0.3333, 0.0, 0.2598], ["H", 0.1667, 0.1667, 0.2598], ["H", 0.3333, 0.5, 0.2598], ["H", 0.5, 0.8333, 0.2598], ["H", 0.5, 0.3333, 0.2598], ["H", 0.6667, 0.6667, 0.2598], ["H", 0.8333, 0.0, 0.2598], ["H", 0.6667, 0.1667, 0.2598], ["H", 0.8333, 0.5, 0.2598], ["H", 0.0, 0.8333, 0.2598], ["H", 0.0, 0.3333, 0.2598], ["Sm", 0.2745, 0.287, 0.6727], ["O", 0.0394, 0.4333, 0.6983], ["Sm", 0.4029, 0.4413, 0.7431], ["O", 0.1989, 0.264, 0.724], ["O", 0.9686, 0.088, 0.8591], ["O", 0.3384, 0.1972, 0.9637], ["Sm", 0.7656, 0.9185, 0.7389], ["O", 0.8282, 0.9217, 0.9067], ["O", 0.6779, 0.3556, 0.6411], ["O", 0.5008, 0.995, 0.9651], ["Sm", 0.8324, 0.3224, 0.6747], ["Sm", 0.958, 0.1164, 0.8083], ["O", 0.0271, 0.6708, 0.8055], ["O", 0.8156, 0.17, 0.9645], ["Sm", 0.7405, 0.017, 0.8732], ["Sm", 0.364, 0.0039, 0.6714], ["O", 0.5495, 0.9348, 0.7544], ["O", 0.1926, 0.1546, 0.8125], ["O", 0.3808, 0.0316, 0.9149], ["Sm", 0.8532, 0.5197, 0.9342], ["O", 0.147, 0.9297, 0.8622], ["Sm", 0.0242, 0.3386, 0.7414], ["O", 0.8314, 0.6711, 0.9633], ["Sm", 0.3164, 0.7985, 0.7367], ["O", 0.8204, 0.6176, 0.6985], ["O", 0.3517, 0.1756, 0.6417], ["Sm", 0.4499, 0.668, 0.8649], ["O", 0.1815, 0.202, 0.9107], ["O", 0.1169, 0.7571, 0.7072], ["O", 0.0044, 0.508, 0.9629], ["Sm", 0.4474, 0.2622, 0.8041], ["O", 0.3741, 0.7644, 0.6946], ["O", 0.4777, 0.8684, 0.8869], ["O", 0.4288, 0.249, 0.8576], ["O", 0.1574, 0.8969, 0.7642], ["O", 0.7408, 0.714, 0.7608], ["O", 0.9224, 0.8688, 0.8162], ["Zr", 0.2043, 0.0654, 0.7324], ["O", 0.2009, 0.0614, 0.6881], ["O", 0.9862, 0.4973, 0.6407], ["Sm", 0.627, 0.4706, 0.8731], ["O", 0.6241, 0.2155, 0.7875], ["O", 0.3289, 0.6581, 0.6399], ["O", 0.4489, 0.4756, 0.7922], ["O", 0.0267, 0.3591, 0.7996], ["O", 0.167, 0.8308, 0.6441], ["Sm", 0.63, 0.1755, 0.9334], ["O", 0.2741, 0.4568, 0.8508], ["O", 0.9132, 0.1148, 0.762], ["O", 0.3826, 0.0237, 0.721], ["O", 0.514, 0.0036, 0.641], ["Sm", 0.9266, 0.6869, 0.7419], ["O", 0.6999, 0.825, 0.6956], ["Sm", 0.8562, 0.4243, 0.7998], ["Sm", 0.206, 0.2302, 0.8605], ["O", 0.7337, 0.0563, 0.8262], ["O", 0.1447, 0.3219, 0.9636], ["O", 0.1626, 0.3341, 0.6413], ["Sm", 0.541, 0.9718, 0.8011], ["O", 0.8193, 0.6619, 0.6425], ["Zr", 0.6556, 0.4873, 0.6729], ["Sm", 0.1566, 0.6266, 0.6725], ["O", 0.9826, 0.9922, 0.6432], ["Sm", 0.3654, 0.8289, 0.9355], ["Sm", 0.1919, 0.0255, 0.9354], ["Zr", 0.1213, 0.8841, 0.809], ["O", 0.7971, 0.1757, 0.9054], ["O", 0.6824, 0.348, 0.9648], ["O", 0.5018, 0.5012, 0.6414], ["O", 0.4946, 0.5498, 0.9029], ["Sm", 0.9121, 0.8483, 0.8681], ["O", 0.8298, 0.6553, 0.8989], ["O", 0.6886, 0.4754, 0.8239], ["O", 0.1854, 0.8422, 0.9616], ["O", 0.6702, 0.7189, 0.8545], ["O", 0.4046, 0.2377, 0.7545], ["O", 0.7883, 0.1406, 0.7058], ["Sm", 0.9499, 0.1406, 0.9329], ["O", 0.4436, 0.7364, 0.818], ["O", 0.8318, 0.1824, 0.6394], ["O", 0.6744, 0.3598, 0.9058], ["Sm", 0.3404, 0.3969, 0.9377], ["O", 0.9779, 0.9199, 0.7234], ["Sm", 0.2664, 0.5186, 0.8035], ["Sm", 0.8072, 0.0098, 0.6674], ["Sm", 0.3746, 0.0219, 0.8667], ["O", 0.6653, 0.8442, 0.964], ["O", 0.6578, 0.8349, 0.6387], ["Sm", 0.6762, 0.6629, 0.8065], ["O", 0.2612, 0.5435, 0.7539], ["O", 0.5258, 0.5201, 0.9646], ["O", 0.6344, 0.3155, 0.6974], ["O", 0.338, 0.6537, 0.9625], ["O", 0.4765, 0.4827, 0.6962], ["O", 0.8783, 0.4507, 0.7535], ["Sm", 0.5027, 0.6889, 0.6714], ["Sm", 0.9875, 0.8297, 0.6767], ["O", 0.0082, 0.0068, 0.9632], ["Sm", 0.6939, 0.716, 0.9323], ["Sm", 0.5998, 0.1851, 0.7384], ["O", 0.3547, 0.9922, 0.8175]]}, "structure_after_r2scan": {"lattice_angstrom": [[9.228, 5.328, 0.0], [-9.228, 5.328, 0.0], [0.0, 0.0, 45.318]], "sites_fractional": [["Si", 0.9938, 0.4998, 0.6038], ["Si", 0.1643, 0.8317, 0.6067], ["Si", 0.9978, 0.0035, 0.6066], ["Si", 0.1681, 0.3424, 0.6045], ["Si", 0.3352, 0.6695, 0.6029], ["Si", 0.3345, 0.1732, 0.6061], ["Si", 0.5011, 0.5009, 0.6024], ["Si", 0.6618, 0.8305, 0.6011], ["Si", 0.5076, 0.0018, 0.6052], ["Si", 0.6668, 0.3358, 0.6026], ["Si", 0.8284, 0.6658, 0.6048], ["Si", 0.8356, 0.176, 0.6024], ["C", 0.1646, 0.6675, 0.5913], ["C", 0.3342, 0.0019, 0.5937], ["C", 0.1656, 0.1697, 0.5925], ["C", 0.3354, 0.503, 0.5897], ["C", 0.4987, 0.8356, 0.5889], ["C", 0.4987, 0.3332, 0.59], ["C", 0.6662, 0.6668, 0.5891], ["C", 0.8327, 0.0032, 0.5912], ["C", 0.6669, 0.1695, 0.5897], ["C", 0.8314, 0.5025, 0.5896], ["C", 0.9994, 0.8361, 0.5927], ["C", 0.0019, 0.3385, 0.5896], ["Si", 0.166, 0.6668, 0.5494], ["Si", 0.3334, 0.0002, 0.5503], ["Si", 0.1664, 0.1669, 0.5499], ["Si", 0.3337, 0.5004, 0.5487], ["Si", 0.4994, 0.8338, 0.5483], ["Si", 0.4994, 0.3328, 0.5488], ["Si", 0.6666, 0.6661, 0.5483], ["Si", 0.8338, 0.0007, 0.5492], ["Si", 0.6664, 0.1668, 0.5486], ["Si", 0.833, 0.5005, 0.5487], ["Si", 0.0, 0.8339, 0.55], ["Si", 0.0006, 0.3345, 0.5486], ["C", 0.1667, 0.5, 0.5354], ["C", 0.3333, 0.8333, 0.5354], ["C", 0.1667, 1.0, 0.5354], ["C", 0.3333, 0.3333, 0.5354], ["C", 0.5, 0.6667, 0.5354], ["C", 0.5, 0.1667, 0.5354], ["C", 0.6667, 0.5, 0.5354], ["C", 0.8333, 0.8333, 0.5354], ["C", 0.6667, 1.0, 0.5354], ["C", 0.8333, 0.3333, 0.5354], ["C", 0.0, 0.6667, 0.5354], ["C", 0.0, 0.1667, 0.5354], ["Si", 0.1667, 0.5, 0.4936], ["Si", 0.3333, 0.8333, 0.4936], ["Si", 0.1667, 1.0, 0.4936], ["Si", 0.3333, 0.3333, 0.4936], ["Si", 0.5, 0.6667, 0.4936], ["Si", 0.5, 0.1667, 0.4936], ["Si", 0.6667, 0.5, 0.4936], ["Si", 0.8333, 0.8333, 0.4936], ["Si", 0.6667, 1.0, 0.4936], ["Si", 0.8333, 0.3333, 0.4936], ["Si", 0.0, 0.6667, 0.4936], ["Si", 0.0, 0.1667, 0.4936], ["C", 0.1667, 0.6667, 0.4797], ["C", 0.3333, 0.0, 0.4797], ["C", 0.1667, 0.1667, 0.4797], ["C", 0.3333, 0.5, 0.4797], ["C", 0.5, 0.8333, 0.4797], ["C", 0.5, 0.3333, 0.4797], ["C", 0.6667, 0.6667, 0.4797], ["C", 0.8333, 0.0, 0.4797], ["C", 0.6667, 0.1667, 0.4797], ["C", 0.8333, 0.5, 0.4797], ["C", 0.0, 0.8333, 0.4797], ["C", 0.0, 0.3333, 0.4797], ["Si", 0.1667, 0.6667, 0.438], ["Si", 0.3333, 0.0, 0.438], ["Si", 0.1667, 0.1667, 0.438], ["Si", 0.3333, 0.5, 0.438], ["Si", 0.5, 0.8333, 0.438], ["Si", 0.5, 0.3333, 0.438], ["Si", 0.6667, 0.6667, 0.438], ["Si", 0.8333, 0.0, 0.438], ["Si", 0.6667, 0.1667, 0.438], ["Si", 0.8333, 0.5, 0.438], ["Si", 0.0, 0.8333, 0.438], ["Si", 0.0, 0.3333, 0.438], ["C", 1.0, 0.5, 0.4243], ["C", 0.1667, 0.8333, 0.4243], ["C", 0.0, 0.0, 0.4243], ["C", 0.1667, 0.3333, 0.4243], ["C", 0.3333, 0.6667, 0.4243], ["C", 0.3333, 0.1667, 0.4243], ["C", 0.5, 0.5, 0.4243], ["C", 0.6667, 0.8333, 0.4243], ["C", 0.5, 1.0, 0.4243], ["C", 0.6667, 0.3333, 0.4243], ["C", 0.8333, 0.6667, 0.4243], ["C", 0.8333, 0.1667, 0.4243], ["Si", 1.0, 0.5, 0.3825], ["Si", 0.1667, 0.8333, 0.3825], ["Si", 0.0, 0.0, 0.3825], ["Si", 0.1667, 0.3333, 0.3825], ["Si", 0.3333, 0.6667, 0.3825], ["Si", 0.3333, 0.1667, 0.3825], ["Si", 0.5, 0.5, 0.3825], ["Si", 0.6667, 0.8333, 0.3825], ["Si", 0.5, 1.0, 0.3825], ["Si", 0.6667, 0.3333, 0.3825], ["Si", 0.8333, 0.6667, 0.3825], ["Si", 0.8333, 0.1667, 0.3825], ["C", 0.1667, 0.6667, 0.3685], ["C", 0.3333, 0.0, 0.3685], ["C", 0.1667, 0.1667, 0.3685], ["C", 0.3333, 0.5, 0.3685], ["C", 0.5, 0.8333, 0.3685], ["C", 0.5, 0.3333, 0.3685], ["C", 0.6667, 0.6667, 0.3685], ["C", 0.8333, 0.0, 0.3685], ["C", 0.6667, 0.1667, 0.3685], ["C", 0.8333, 0.5, 0.3685], ["C", 0.0, 0.8333, 0.3685], ["C", 0.0, 0.3333, 0.3685], ["H", 0.1667, 0.6667, 0.3449], ["H", 0.3333, 0.0, 0.3449], ["H", 0.1667, 0.1667, 0.3449], ["H", 0.3333, 0.5, 0.3449], ["H", 0.5, 0.8333, 0.3449], ["H", 0.5, 0.3333, 0.3449], ["H", 0.6667, 0.6667, 0.3449], ["H", 0.8333, 0.0, 0.3449], ["H", 0.6667, 0.1667, 0.3449], ["H", 0.8333, 0.5, 0.3449], ["H", 0.0, 0.8333, 0.3449], ["H", 0.0, 0.3333, 0.3449], ["Si", 0.0052, 0.4989, 0.9993], ["Si", 0.1684, 0.8288, 0.9996], ["Si", 0.9998, 0.9968, 0.001], ["Si", 0.1597, 0.3266, 0.0009], ["Si", 0.3354, 0.6566, 0.0001], ["Si", 0.3348, 0.1697, 0.0004], ["Si", 0.509, 0.5029, 0.0012], ["Si", 0.6677, 0.8362, 0.9998], ["Si", 0.4968, 0.9927, 0.0022], ["Si", 0.6683, 0.3328, 0.0013], ["Si", 0.8351, 0.6655, 0.0004], ["Si", 0.8289, 0.166, 0.0013], ["C", 0.1709, 0.6648, 0.0135], ["C", 0.3319, 0.9995, 0.0135], ["C", 0.1661, 0.164, 0.0144], ["C", 0.3336, 0.4921, 0.0139], ["C", 0.4986, 0.8275, 0.0146], ["C", 0.5022, 0.3332, 0.0143], ["C", 0.6713, 0.6705, 0.0143], ["C", 0.8346, 0.0008, 0.0141], ["C", 0.6624, 0.1631, 0.0148], ["C", 0.8366, 0.4996, 0.0138], ["C", 0.0024, 0.8307, 0.0136], ["C", 0.9977, 0.3316, 0.0145], ["Si", 0.1674, 0.6664, 0.0553], ["Si", 0.3325, 0.9999, 0.0555], ["Si", 0.1665, 0.1663, 0.0557], ["Si", 0.3332, 0.4984, 0.0556], ["Si", 0.4996, 0.8318, 0.0558], ["Si", 0.5001, 0.3331, 0.0558], ["Si", 0.6677, 0.6677, 0.0557], ["Si", 0.8335, 0.0001, 0.0556], ["Si", 0.6658, 0.1661, 0.056], ["Si", 0.8342, 0.5001, 0.0554], ["Si", 0.0005, 0.8326, 0.0554], ["Si", 0.9995, 0.3332, 0.0557], ["C", 0.1667, 0.5, 0.0693], ["C", 0.3333, 0.8333, 0.0693], ["C", 0.1667, 1.0, 0.0693], ["C", 0.3333, 0.3333, 0.0693], ["C", 0.5, 0.6667, 0.0693], ["C", 0.5, 0.1667, 0.0693], ["C", 0.6667, 0.5, 0.0693], ["C", 0.8333, 0.8333, 0.0693], ["C", 0.6667, 1.0, 0.0693], ["C", 0.8333, 0.3333, 0.0693], ["C", 0.0, 0.6667, 0.0693], ["C", 0.0, 0.1667, 0.0693], ["Si", 0.1667, 0.5, 0.1111], ["Si", 0.3333, 0.8333, 0.1111], ["Si", 0.1667, 1.0, 0.1111], ["Si", 0.3333, 0.3333, 0.1111], ["Si", 0.5, 0.6667, 0.1111], ["Si", 0.5, 0.1667, 0.1111], ["Si", 0.6667, 0.5, 0.1111], ["Si", 0.8333, 0.8333, 0.1111], ["Si", 0.6667, 1.0, 0.1111], ["Si", 0.8333, 0.3333, 0.1111], ["Si", 0.0, 0.6667, 0.1111], ["Si", 0.0, 0.1667, 0.1111], ["C", 0.1667, 0.6667, 0.125], ["C", 0.3333, 0.0, 0.125], ["C", 0.1667, 0.1667, 0.125], ["C", 0.3333, 0.5, 0.125], ["C", 0.5, 0.8333, 0.125], ["C", 0.5, 0.3333, 0.125], ["C", 0.6667, 0.6667, 0.125], ["C", 0.8333, 0.0, 0.125], ["C", 0.6667, 0.1667, 0.125], ["C", 0.8333, 0.5, 0.125], ["C", 0.0, 0.8333, 0.125], ["C", 0.0, 0.3333, 0.125], ["Si", 0.1667, 0.6667, 0.1667], ["Si", 0.3333, 0.0, 0.1667], ["Si", 0.1667, 0.1667, 0.1667], ["Si", 0.3333, 0.5, 0.1667], ["Si", 0.5, 0.8333, 0.1667], ["Si", 0.5, 0.3333, 0.1667], ["Si", 0.6667, 0.6667, 0.1667], ["Si", 0.8333, 0.0, 0.1667], ["Si", 0.6667, 0.1667, 0.1667], ["Si", 0.8333, 0.5, 0.1667], ["Si", 0.0, 0.8333, 0.1667], ["Si", 0.0, 0.3333, 0.1667], ["C", 1.0, 0.5, 0.1804], ["C", 0.1667, 0.8333, 0.1804], ["C", 0.0, 0.0, 0.1804], ["C", 0.1667, 0.3333, 0.1804], ["C", 0.3333, 0.6667, 0.1804], ["C", 0.3333, 0.1667, 0.1804], ["C", 0.5, 0.5, 0.1804], ["C", 0.6667, 0.8333, 0.1804], ["C", 0.5, 1.0, 0.1804], ["C", 0.6667, 0.3333, 0.1804], ["C", 0.8333, 0.6667, 0.1804], ["C", 0.8333, 0.1667, 0.1804], ["Si", 1.0, 0.5, 0.2222], ["Si", 0.1667, 0.8333, 0.2222], ["Si", 0.0, 0.0, 0.2222], ["Si", 0.1667, 0.3333, 0.2222], ["Si", 0.3333, 0.6667, 0.2222], ["Si", 0.3333, 0.1667, 0.2222], ["Si", 0.5, 0.5, 0.2222], ["Si", 0.6667, 0.8333, 0.2222], ["Si", 0.5, 1.0, 0.2222], ["Si", 0.6667, 0.3333, 0.2222], ["Si", 0.8333, 0.6667, 0.2222], ["Si", 0.8333, 0.1667, 0.2222], ["C", 0.1667, 0.6667, 0.2362], ["C", 0.3333, 0.0, 0.2362], ["C", 0.1667, 0.1667, 0.2362], ["C", 0.3333, 0.5, 0.2362], ["C", 0.5, 0.8333, 0.2362], ["C", 0.5, 0.3333, 0.2362], ["C", 0.6667, 0.6667, 0.2362], ["C", 0.8333, 0.0, 0.2362], ["C", 0.6667, 0.1667, 0.2362], ["C", 0.8333, 0.5, 0.2362], ["C", 0.0, 0.8333, 0.2362], ["C", 0.0, 0.3333, 0.2362], ["H", 0.1667, 0.6667, 0.2598], ["H", 0.3333, 0.0, 0.2598], ["H", 0.1667, 0.1667, 0.2598], ["H", 0.3333, 0.5, 0.2598], ["H", 0.5, 0.8333, 0.2598], ["H", 0.5, 0.3333, 0.2598], ["H", 0.6667, 0.6667, 0.2598], ["H", 0.8333, 0.0, 0.2598], ["H", 0.6667, 0.1667, 0.2598], ["H", 0.8333, 0.5, 0.2598], ["H", 0.0, 0.8333, 0.2598], ["H", 0.0, 0.3333, 0.2598], ["Sm", 0.1909, 0.2427, 0.6763], ["O", 0.0476, 0.3702, 0.6943], ["Sm", 0.3854, 0.4094, 0.7445], ["O", 0.1573, 0.2065, 0.7313], ["O", 0.9637, 0.0534, 0.8531], ["O", 0.3332, 0.1838, 0.9636], ["Sm", 0.7272, 0.8571, 0.7372], ["O", 0.8497, 0.9181, 0.9058], ["O", 0.6674, 0.3381, 0.6388], ["O", 0.4866, 0.9742, 0.9662], ["Sm", 0.8238, 0.3249, 0.6751], ["Sm", 0.9682, 0.0625, 0.8036], ["O", 0.1186, 0.6448, 0.809], ["O", 0.8115, 0.1676, 0.9655], ["Sm", 0.7491, 0.0137, 0.8728], ["Sm", 0.3629, 0.0137, 0.6689], ["O", 0.5198, 0.8883, 0.7514], ["O", 0.1898, 0.0922, 0.8104], ["O", 0.3743, 0.0149, 0.915], ["Sm", 0.8532, 0.5005, 0.9351], ["O", 0.1542, 0.8827, 0.8598], ["Sm", 0.9944, 0.2876, 0.7418], ["O", 0.8366, 0.6644, 0.9638], ["Sm", 0.2789, 0.7428, 0.7394], ["O", 0.7735, 0.5254, 0.6954], ["O", 0.3414, 0.1883, 0.6429], ["Sm", 0.4541, 0.6557, 0.8647], ["O", 0.178, 0.1943, 0.9087], ["O", 0.0732, 0.6901, 0.7066], ["O", 0.0172, 0.5027, 0.9636], ["Sm", 0.4376, 0.2217, 0.8024], ["O", 0.3642, 0.7036, 0.699], ["O", 0.4919, 0.8634, 0.887], ["O", 0.4203, 0.2303, 0.8565], ["O", 0.1558, 0.8539, 0.7651], ["O", 0.6682, 0.6302, 0.7546], ["O", 0.9253, 0.8056, 0.8127], ["Zr", 0.1857, 0.0197, 0.7342], ["O", 0.1642, 0.0222, 0.6901], ["O", 0.9755, 0.4926, 0.6397], ["Sm", 0.624, 0.4498, 0.8721], ["O", 0.6129, 0.1782, 0.783], ["O", 0.3433, 0.6738, 0.6387], ["O", 0.4204, 0.4286, 0.795], ["O", 0.0297, 0.3007, 0.7972], ["O", 0.1602, 0.8226, 0.6437], ["Sm", 0.6225, 0.1544, 0.9344], ["O", 0.2567, 0.4493, 0.8525], ["O", 0.8169, 0.0457, 0.7681], ["O", 0.3462, 0.9694, 0.7186], ["O", 0.5292, 0.0025, 0.641], ["Sm", 0.8836, 0.6203, 0.7396], ["O", 0.7302, 0.7997, 0.6907], ["Sm", 0.8232, 0.332, 0.8039], ["Sm", 0.2032, 0.2222, 0.859], ["O", 0.7403, 0.1103, 0.8297], ["O", 0.1416, 0.3131, 0.9647], ["O", 0.1737, 0.3645, 0.6399], ["Sm", 0.5675, 0.9518, 0.7986], ["O", 0.8149, 0.6581, 0.6404], ["Zr", 0.5922, 0.4158, 0.6708], ["Sm", 0.1591, 0.5948, 0.6708], ["O", 0.987, 0.0073, 0.6439], ["Sm", 0.3506, 0.8038, 0.9359], ["Sm", 0.1779, 0.0058, 0.9344], ["Zr", 0.1406, 0.8422, 0.8097], ["O", 0.8076, 0.1764, 0.9049], ["O", 0.674, 0.3362, 0.9652], ["O", 0.507, 0.4953, 0.6385], ["O", 0.4971, 0.539, 0.9024], ["Sm", 0.9179, 0.8195, 0.8661], ["O", 0.8351, 0.6373, 0.899], ["O", 0.6847, 0.4341, 0.8221], ["O", 0.178, 0.8281, 0.9626], ["O", 0.6744, 0.6892, 0.854], ["O", 0.3874, 0.1959, 0.7525], ["O", 0.7658, 0.1202, 0.7065], ["Sm", 0.9532, 0.137, 0.9349], ["O", 0.4871, 0.7164, 0.8152], ["O", 0.8411, 0.195, 0.6383], ["O", 0.6665, 0.337, 0.9053], ["Sm", 0.3416, 0.3893, 0.9386], ["O", 0.9549, 0.8724, 0.7319], ["Sm", 0.2371, 0.5133, 0.8042], ["Sm", 0.7818, 0.0009, 0.6643], ["Sm", 0.3883, 0.0067, 0.8661], ["O", 0.6687, 0.8467, 0.964], ["O", 0.6477, 0.8179, 0.6366], ["Sm", 0.6487, 0.6184, 0.8047], ["O", 0.2364, 0.5051, 0.7539], ["O", 0.532, 0.515, 0.9654], ["O", 0.5656, 0.2336, 0.6909], ["O", 0.3407, 0.6368, 0.964], ["O", 0.4255, 0.4255, 0.6938], ["O", 0.8718, 0.4102, 0.7559], ["Sm", 0.5016, 0.6593, 0.6701], ["Sm", 0.9587, 0.7972, 0.676], ["O", 0.0023, 0.9938, 0.9648], ["Sm", 0.6993, 0.7106, 0.9327], ["Sm", 0.5729, 0.124, 0.7344], ["O", 0.3712, 0.9622, 0.8161]]}, "definitions": "The barrier for holes is the channel's valence edge less the insulator's, and that for electrons is the insulator's conduction edge less the channel's. By our own rule, the glass's valence edge passes over one filled level for every 20 anions, which in oxides usually puts it 0.2 to 0.7 eV under the highest, and with nitrogen can put it further. Its conduction edge passes over up to as many empty levels that are spread over fewer than ten atoms.", "notes_on_the_results": {"caveats": ["Half or more of this design's stacks partly crystallised, so its mean barriers aren't those of a wholly amorphous insulator."]}, "run_times": ["r²SCAN and HSE06 on the channel's crystal in our DFT code (8 atoms): 8 s on 16 vCPUs (Intel Xeon).", "melt, quench and vibrations of the glass with PET-MAD, 6 runs (97 atoms): 1,424 to 1,512 s each on 4 vCPUs (AMD EPYC).", "r²SCAN relaxation of the glass in our DFT code, 6 runs (97 atoms): 124 to 376 s each on 16 vCPUs (AMD EPYC, Intel Xeon).", "levels of the glass in our DFT code, once with HSE06 and twice with dielectric-dependent PBE0, 6 runs (97 atoms): 243 to 1,049 s each on 16 vCPUs (AMD EPYC, Intel Xeon).", "melt and quench of the insulator on the channel with PET-MAD, 10 runs (269 atoms): 1,135 to 3,112 s each on 16 vCPUs (AMD EPYC).", "r²SCAN relaxation of the stack in our DFT code, 10 runs (365 atoms): 235 to 446 s each on 16 vCPUs (AMD EPYC)."]}